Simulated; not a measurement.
{"formula": "Pd12PtBi3", "space_group": "P4/mmm", "property": "optical response and colour of a metal", "method": {"name": "r²SCAN", "program": "dft", "known_error": "In our tests on 21 metals, its reflectance near 633 nm missed the measured one by 4 percentage points in the median, but by 19 to 28 in copper, TiN and AuAl₂, and in an earlier test by 38 in VN."}, "notes": ["The spectrum is that of independent particles, without local fields or spin–orbit coupling. The free electrons' damping isn't calculated, but taken as 0.1 eV. The transitions between bands are smeared by 0.1 eV, and their lifetimes, which would smooth peaks and dips, are left out.", "A reflectance is a flat surface's at normal incidence, and the colour is that of its mirror reflection in daylight. They and ε are means over polarisations. The film is free-standing and has that mean ε, and the sunlight is AM1.5G. The sphere is far smaller than the wavelength, and a value for a range is a mean over photon energy. The dip is the lowest clear local minimum from 390 to 750 nm, and its place is only rough.", "The lowest plasmon is taken as the first energy at which ε₁ rises through zero with an ε₂ under 2, or under 5 if that zero is sharp."], "values": {"unscreened_plasma_energy_of_free_electrons_eV": 2.29, "least_unscreened_plasma_energy_over_polarisations_eV": 1.91, "polarisation_of_plasmon_and_onset": "across c", "lowest_plasmon_eV": null, "interband_onset_eV": null, "reflectance_percent": {"450 nm": 65, "550 nm": 68, "633 nm": 65, "650 nm": 65}, "permittivity_at_633_nm": {"ε1": -6.9, "ε2": 33}, "dip_in_reflectance": {"wavelength_nm": 720, "reflectance_percent": 63}, "interband_ε2": {"0.5 eV": 87, "0.75 eV": 96, "1 eV": 70, "1.25 eV": 43, "1.5 eV": 34, "2 eV": 32, "3 eV": 12, "5 eV": 6.2}, "plasmonic_quality_−ε1/ε2_at_633_nm": 0.21, "colour_CIELAB": {"L*": 85, "a*": -2, "b*": 2, "C*": 2}, "sunlight_absorbed_by_an_opaque_piece_percent": 33, "daylight_through_a_10_nm_film_percent": 15, "width_of_hyperbolic_range_eV": 0.0, "absorption_of_a_small_sphere_in_water_um2_per_um3": {"400 to 700 nm": 13, "700 to 1350 nm": 3.6}, "mean_interband_ε2_from_800_to_2500_nm": 66}, "structure": {"cell": {"a": 4.047, "c": 16.272}, "sites": [["Pd", "1a", 0, 0, 0], ["Pd", "1b", 0, 0, 0.5], ["Pd", "2g", 0, 0, 0.2511], ["Pd", "4i", 0, 0.5, 0.118], ["Pd", "4i", 0, 0.5, 0.3737], ["Pt", "1c", 0.5, 0.5, 0], ["Bi", "1d", 0.5, 0.5, 0.5], ["Bi", "2h", 0.5, 0.5, 0.236]], "relaxed_in": "r²SCAN", "starting_structure": "a calculated one from the Alexandria database"}, "ground_state": {"method": "r²SCAN", "program": "dft", "energy_above_hull_meV_per_atom": 14, "magnetic_order": "none"}, "notes_on_the_results": {"notes": ["The free electrons' plasma energy is 2.29 eV (2.5 across c and 1.9 along c). The plasmon is given for light polarised across c, where the crystal conducts best. That polarisation's ε₁ first rises through zero at 0.19 eV, but with an ε₂ of 168 that is too damped to count as a plasmon. That polarisation has no plasmon up to 24 eV.", "For light polarised across c, the ε₂ of the transitions between bands is already over 1 at 0.3 eV, the lowest energy that is looked at, so no onset is given.", "At 633 nm, depending on the polarisation, it reflects 66% across c and 63% along c, a contrast of 3 points.", "The absorption of a small sphere of it in water has no strong, clear peak between 0.5 and 5 eV, but rises to 76 μm² per μm³ by 5 eV. The sphere's plasmon needs ε₁ near −3.5 and a small ε₂.", "From 1.58 eV to 1.74 eV, ε₁ is negative for one polarisation and positive for another, and that is the widest of several such stretches. But to count as hyperbolic it has to be larger in size than ε₂ in both, and no such range is 0.05 eV wide. Within that stretch it comes nearest at 1.64 eV, where ε is 1.0 + 34i across c and −11 + 30i along c.", "The remaining notes are on the crystal's structure and ground state.", "Spin–orbit coupling takes the ground state's density of states at the Fermi level from 0.36 to 0.47 per eV per atom."]}, "run_times": {"this_property": ["r²SCAN single point with independent-particle optics (16 atoms, 256 k-points, 128-point k-mesh for the optics, 288 bands, k·p interpolation between the k-points): 8.9 min on 4 vCPUs (Intel Xeon)."]}}